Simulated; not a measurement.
{"material": "amorphous Ti₃₁La₂₈Zr₂₄W₁₇ oxide", "family": "optical oxide films and glasses", "design": {"base": "Ti", "second": "La", "second_percent": 28, "third": "Zr", "third_percent": 24, "fourth": "W", "fourth_percent": 17}, "nominal_atomic_percent": {"La": 9.24, "O": 67.0, "Ti": 10.23, "W": 5.61, "Zr": 7.92}, "method": "One cell of this glass, which learned potentials quenched from the melt and DFT then relaxed. One cell's values scatter about the glass's. Springs kept the hot anions from pairing. So fast a quench leaves more disorder than a real glass has, and the composition may really crystallise or unmix. VASP then calculated the cells in r²SCAN+rVV10 at one k-point, without spin. A cell counts as relaxed if no force is over 0.15 eV/Å. A learned potential proposes how the ions follow a strain or a field, and directions in which it slides are pinned. That can leave one cell's modulus a fifth too high. The moduli are Voigt's averages, an upper bound. Neighbours are counted within 1.32 times the cation's usual distance to its three nearest anions, and their means are over the cations. The mean bond length averages each kind of bond's median. The formation energy is from the elements' crystals and molecules, whose runs had their own cutoff and k-meshes, with no correction. The electrons' responses are plain r²SCAN's. The spectrum is of independent electrons on a finer mesh, with the empty bands raised by HSE06's shift. Tauc's line is fitted where α is 30,000 to 200,000 per cm, and no gap is given where it ends well below the cells' lowest transitions. The index is at 633 nm, from ε∞ in a finite field, with that spectrum's dispersion.", "check_against_measurements": {"summary": "Against measurements on dense films and bulk glasses of oxides and oxynitrides, this method's mean error, and its root-mean-square error in a change, were: density 1% low and 5% (45 cases); Young's modulus 18% low and 21% (29 cases); index 1% high and 3% (34 cases); dielectric constant κ 3% low and 37% (76 cases); Tauc gap 13% low and 23% (31 cases, and 1 with no value). Over amorphous materials of all sorts, they were 1% high and 2% for 50 bond lengths, and 1% high and 13% for 53 coordination numbers. No formation energy or thermal conductivity was compared.", "properties": {"density": {"bar": "met", "least_change_taken_as_resolved": "12%"}, "Young's modulus": {"bar": "missed, with an error in a change of 21% (23% among films), against a bar of 11% and 64% for predicting no change", "least_change_taken_as_resolved": "26%"}, "refractive index": {"bar": "missed, with an error in a change of 4.1% among films, against a bar of 3.5% and 19% for predicting no change", "least_change_taken_as_resolved": "7%"}, "dielectric constant κ": {"bar": "missed, with an error in a change of 37% (45% among films), against a bar of 15% and 90% for predicting no change", "least_change_taken_as_resolved": "57%"}, "Tauc gap": {"bar": "missed, with an error in a change of 23%, against a bar of 9% and 39% for predicting no change", "least_change_taken_as_resolved": "26%"}, "mean bond length": {"bar": "missed, with an error in a change of 2.7% among films, against a bar of 2% and 22% for predicting no change", "least_change_taken_as_resolved": "4%"}, "mean coordination number": {"bar": "missed, with an error in a change of 13% (15% among films), against a bar of 10% and 69% for predicting no change", "least_change_taken_as_resolved": "17%"}}}, "atoms_in_the_cell": {"La": 8, "O": 65, "Ti": 11, "W": 5, "Zr": 8}, "density_g_per_cm3": 5.477, "youngs_modulus_gpa": 83.525, "mean_coordination": 6.094, "mean_bond_length_angstrom": 2.134, "formation_energy_ev_per_atom": -3.316, "bulk_modulus_gpa": 73.953, "shear_modulus_gpa": 31.837, "failures": [], "structure_from_the_learned_potential": {"cubic_cell_side_angstrom": 10.975, "positions_angstrom": {"La": [[2.865, 2.007, 4.042], [7.874, 9.665, 6.18], [10.079, 6.486, 1.539], [2.004, 9.231, 4.689], [2.707, 0.446, 9.486], [8.461, 6.332, 8.993], [5.371, 3.885, 10.017], [7.9, 5.332, 5.063]], "O": [[0.556, 3.146, 3.981], [8.888, 0.75, 6.915], [6.16, 0.413, 5.418], [9.016, 2.274, 9.52], [1.093, 7.08, 0.241], [0.039, 9.349, 3.12], [6.63, 4.453, 3.43], [6.077, 7.565, 2.503], [3.24, 4.79, 3.881], [1.805, 5.254, 8.291], [4.504, 7.719, 0.267], [2.922, 7.213, 1.976], [9.975, 0.752, 3.993], [10.446, 4.632, 8.888], [7.581, 9.868, 3.756], [2.203, 8.746, 7.025], [1.631, 2.625, 9.442], [6.534, 2.243, 8.211], [4.682, 9.929, 9.753], [7.501, 1.814, 3.007], [2.84, 9.55, 1.042], [8.47, 8.385, 1.305], [8.934, 3.171, 5.17], [1.598, 9.288, 9.854], [10.466, 9.319, 6.285], [0.79, 0.119, 8.009], [10.001, 10.489, 0.83], [0.038, 2.581, 6.962], [10.507, 5.301, 5.971], [5.153, 8.131, 7.264], [3.996, 0.717, 7.501], [8.229, 4.573, 7.393], [9.385, 4.121, 2.498], [4.104, 3.805, 8.129], [9.275, 10.268, 8.929], [4.87, 4.377, 1.336], [4.949, 2.649, 5.845], [6.609, 10.801, 7.797], [7.071, 3.049, 0.635], [4.208, 10.254, 3.632], [1.605, 0.43, 5.219], [4.018, 7.784, 4.397], [8.659, 5.277, 0.056], [3.298, 6.206, 6.419], [10.208, 1.993, 1.705], [8.911, 7.043, 3.623], [2.636, 4.878, 10.774], [1.43, 0.55, 2.331], [0.108, 4.197, 0.325], [7.268, 8.444, 9.766], [2.35, 3.635, 5.914], [2.26, 3.135, 1.885], [0.937, 7.086, 4.946], [7.477, 0.138, 10.386], [9.899, 8.159, 10.027], [0.262, 7.261, 7.814], [5.738, 10.258, 1.518], [0.948, 5.301, 2.644], [8.707, 7.337, 6.649], [3.197, 7.387, 9.257], [5.574, 5.418, 5.949], [4.672, 1.497, 10.557], [4.935, 1.967, 2.899], [6.605, 7.67, 5.057], [6.078, 6.032, 9.239]], "Ti": [[0.519, 3.441, 2.142], [8.685, 9.385, 10.636], [7.683, 8.218, 2.946], [10.467, 7.358, 6.143], [9.131, 2.529, 3.554], [6.133, 3.29, 2.282], [9.923, 3.996, 7.201], [5.686, 0.043, 10.784], [3.985, 4.205, 6.473], [2.256, 7.102, 7.682], [8.197, 0.91, 8.668]], "W": [[1.259, 4.305, 9.71], [5.586, 1.258, 6.993], [5.033, 7.155, 5.76], [10.747, 10.97, 2.412], [2.552, 8.059, 0.036]], "Zr": [[9.026, 3.326, 0.31], [10.905, 0.797, 6.283], [5.379, 7.882, 9.423], [3.106, 5.126, 1.934], [0.048, 9.289, 8.482], [4.438, 8.639, 2.303], [6.038, 0.311, 3.346], [1.332, 5.012, 4.714]]}}, "structure_relaxed_by_dft": {"cubic_cell_side_angstrom": 10.947, "positions_angstrom": {"La": [[2.864, 1.958, 3.985], [7.828, 9.61, 6.202], [10.054, 6.489, 1.518], [1.975, 9.196, 4.674], [2.683, 0.436, 9.54], [8.458, 6.316, 8.969], [5.308, 3.895, 10.014], [7.905, 5.306, 5.074]], "O": [[0.538, 3.116, 3.961], [8.859, 0.763, 6.884], [6.098, 0.357, 5.442], [8.995, 2.282, 9.477], [1.101, 6.996, 0.203], [0.086, 9.312, 3.033], [6.645, 4.449, 3.431], [6.046, 7.577, 2.494], [3.235, 4.862, 3.876], [1.813, 5.231, 8.25], [4.461, 7.619, 0.272], [2.854, 7.276, 1.993], [9.954, 0.737, 3.931], [10.427, 4.618, 8.866], [7.579, 9.844, 3.776], [2.13, 8.723, 7.028], [1.633, 2.606, 9.429], [6.519, 2.262, 8.197], [4.682, 9.885, 9.767], [7.492, 1.803, 2.995], [2.868, 9.566, 0.992], [8.444, 8.404, 1.325], [8.938, 3.135, 5.177], [1.558, 9.255, 9.855], [10.427, 9.285, 6.248], [0.77, 0.115, 8.001], [9.971, 10.491, 0.768], [0.093, 2.578, 6.95], [10.467, 5.267, 5.969], [5.178, 8.125, 7.234], [3.974, 0.731, 7.561], [8.202, 4.551, 7.379], [9.373, 4.109, 2.492], [4.097, 3.763, 8.085], [9.227, 10.209, 8.872], [4.863, 4.394, 1.367], [4.933, 2.618, 5.794], [6.598, 10.79, 7.819], [7.046, 3.046, 0.621], [4.151, 10.283, 3.611], [1.573, 0.42, 5.171], [4.014, 7.797, 4.386], [8.65, 5.264, 0.059], [3.313, 6.201, 6.403], [10.18, 2.001, 1.674], [8.912, 7.028, 3.628], [2.687, 4.853, 10.724], [1.435, 0.598, 2.238], [0.132, 4.188, 0.322], [7.242, 8.421, 9.755], [2.357, 3.612, 5.863], [2.281, 3.163, 1.884], [0.934, 7.047, 4.956], [7.484, 0.149, 10.381], [9.877, 8.126, 10.022], [0.222, 7.225, 7.805], [5.735, 10.254, 1.534], [0.94, 5.287, 2.642], [8.663, 7.308, 6.644], [3.171, 7.387, 9.214], [5.568, 5.386, 5.915], [4.651, 1.491, 10.556], [4.944, 1.976, 2.899], [6.607, 7.624, 5.015], [6.057, 6.007, 9.215]], "Ti": [[0.522, 3.423, 2.13], [8.655, 9.362, 10.613], [7.664, 8.194, 2.966], [10.424, 7.343, 6.13], [9.124, 2.52, 3.547], [6.126, 3.298, 2.278], [9.893, 3.952, 7.194], [5.687, 0.05, 10.77], [3.985, 4.18, 6.431], [2.226, 7.057, 7.652], [8.17, 0.895, 8.64]], "W": [[1.269, 4.295, 9.69], [5.549, 1.275, 6.998], [5.031, 7.13, 5.731], [10.729, 10.945, 2.353], [2.547, 8.028, 0.044]], "Zr": [[9.001, 3.307, 0.298], [10.874, 0.793, 6.281], [5.361, 7.851, 9.385], [3.093, 5.153, 1.931], [0.055, 9.247, 8.472], [4.416, 8.664, 2.302], [6.043, 0.321, 3.37], [1.31, 4.982, 4.704]]}}, "run_times": ["melt and quench on the learned potential PET-MAD-S 1.6 (with VASP's single points, to correct its pressure), 6 runs (97 to 103 atoms): 8,661 to 14,558 s each on 4 vCPUs (AMD EPYC).", "r²SCAN+rVV10 relaxation in VASP, 6 runs (97 to 103 atoms): 1,159 to 3,243 s each on 16 vCPUs (AMD EPYC, Intel Xeon).", "r²SCAN response to a field in VASP, 4 runs (97 to 103 atoms): 2,450 to 4,901 s each on 16 vCPUs (AMD EPYC, Intel Xeon).", "r²SCAN+rVV10 force constants in VASP, 4 runs (97 to 103 atoms): 882 to 1,284 s each on 16 vCPUs (AMD EPYC, Intel Xeon).", "r²SCAN+rVV10 elastic constants in VASP, 6 runs (97 to 103 atoms): 1,827 to 2,623 s each on 16 vCPUs (AMD EPYC).", "HSE06 levels in VASP, 4 runs (97 to 103 atoms): 496 to 662 s each on 16 vCPUs (AMD EPYC).", "r²SCAN optical spectrum in VASP, 4 runs (97 to 103 atoms): 903 to 1,698 s each on 16 vCPUs (AMD EPYC, Intel Xeon)."]}